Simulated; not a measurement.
{"property": "how strain changes a hop's barrier", "host": "zinc-blende GaAs", "formula": "GaAs", "defect": "an interstitial Ru", "symbol": "Ru_i", "method": "Plane-wave PAW DFT, in a supercell of 256 sites with one k-point away from Γ, Gaussian smearing of 0.01 eV and no symmetry, at 0 K and without vibrations, dispersion or spin–orbit coupling. The starts are the lowest form and the highest saddle of the lowest path for long-range travel that a search with elastic bands had found in r²SCAN, without strain and with an older build. r²SCAN relaxed the atoms to 0.005 eV/Å without strain, and to 0.01 at each strain of the series. The saddle, to twice those forces, came from a minimum-mode search that tested its curvature and order once but not its ends, and was mostly followed by relaxations across that mode and our own Newton steps along it. HSE06 and PBEsol each moved the atoms again, without strain. Each method has its own lattice and elastic constants, and its cutoff's middle is 450 eV in r²SCAN, 390 eV in HSE06 and 390 eV in PBEsol. Each relaxed cell was searched for lower electronic states, with an open shell's net spin held. A strained one starts from the unstrained structure and magnetic order, so another form may come lower under strain. Dipoles come from the stress less the perfect supercell's, averaged over the defect's own symmetry. Charged formation energies have Kumagai and Oba's correction, with r²SCAN's static permittivity and its slope in the strain. Their dipoles take the band edge's own slope, in place of the program's estimated offset. A barrier is a plain difference of energies.", "known_error": "This kind missed its check against measurements. The main methods missed five measured migration volumes, all small, by 93% of their mean size on average. Only one was in a host with a gap, germanium, where r²SCAN has the right sign but over twice the size. No saddle's anisotropy was checked. A migration volume can depend on the supercell's size, mostly in oxides and Ge. In r²SCAN a larger supercell changed 13 of 77 migration volumes by over 10% and 0.5 Å³, with a median of 19% among those. Ten of them were among the 32 in oxides, and two among the five in Ge.", "definitions": "Strain and stress are positive in tension. The conventional cell's a lies along x and its b in the plane of x and y, and tensors are listed as xx, yy, zz, yz, xz and xy. The elastic dipole is minus the formation energy's slope in the strain, with the atoms' chemical potentials fixed. The relaxation volume is that energy's slope in the pressure, where 1 Å³ is 6.24 meV/GPa. It's the crystal's change of volume at a fixed number of sites. An atom's listed neighbours are only its nearest, and may leave out bonds that are over about a tenth longer. A charged defect's values depend on where its electrons go, and have the Fermi level tied to the valence band's top unless they name the conduction band. Where a strain splits either edge, dipoles and slopes take its mean. The barrier is the saddle's energy over the lowest form's, which needn't lie beside it, and leaves out the defect's formation. The migration dipole is the saddle's less the mean over the lowest form's orientations, and a positive migration volume means that pressure raises the barrier. Under biaxial strain the crystal is a film on the named plane with a free face, and under uniaxial stress a bar along the named direction with free sides, both by linear elasticity. Slopes are for the printed orientation under each equivalent plane or direction. The series takes at each sign the one that lowers the energy most, as if the defect could turn, and does so for the form and the saddle separately, so it gives the easiest copy of this hop, which needn't be enough for long-range travel. The barrier's slopes hold only while a strain splits the lowest form's orientations by less than kT.", "notes": ["By the search, a change of spin on the way could lower the barrier.", "Another saddle on the path lay within 0.15 eV of this one, and could become the highest under strain.", "This charge needn't be the stable one at a given Fermi level.", "In r²SCAN the program doubted the state or energy of the saddle (changed_orbitals).", "In r²SCAN the search for lower electronic states lowered the saddle by 0.21 eV, and the values are for that lower state.", "The series has no value for the saddle at any strain, since its run didn't finish."], "host_crystal": {"space_group": "F-43m", "a_b_c_Å": {"r²SCAN": [5.668, 5.668, 5.668], "HSE06": [5.684, 5.684, 5.684], "PBEsol": [5.659, 5.659, 5.659]}, "volume_per_atom_Å3": {"r²SCAN": 22.76, "HSE06": 22.95, "PBEsol": 22.66}, "bulk_modulus_GPa": {"r²SCAN": 72, "HSE06": 72, "PBEsol": 69}, "elastic_constants_in_r²SCAN_GPa": {"C11": 117, "C12": 50, "C44": 60}, "band_gap_eV": {"r²SCAN": 0.96, "HSE06": 1.28, "PBEsol": 0.43}, "gap_under_pressure_meV_per_GPa": {"r²SCAN": 110.7, "HSE06": 117.0, "PBEsol": 107.0}}, "lowest_form": {"charge": 2, "net_spin_μB": 0, "structure_in_r²SCAN": {"point_group_within_0.04_Å": "-43m", "in_words": "One Ru lies between the sites, with 4 Ga at 2.61 Å and 6 As at 2.80 Å.", "nearest_atoms_Å": ["Ru 0.00 0.00 0.00", "Ga 1.51 -1.51 1.51", "Ga -1.51 1.51 1.51", "Ga -1.51 -1.51 -1.51", "Ga 1.51 1.51 -1.51", "As -2.80 0.00 0.00", "As 0.00 -2.80 0.00", "As 2.80 0.00 0.00", "As 0.00 2.80 0.00", "As 0.00 0.00 2.80", "As 0.00 0.00 -2.80"]}, "Bader_charges_and_volumes_in_r²SCAN": "Ru +0.06 e and 18.0 Å³; the perfect host's As -0.77 e and 28.9 Å³; the perfect host's Ga +0.77 e and 16.6 Å³", "elastic_dipole_eV": {"r²SCAN": [3.5, 3.5, 3.5, 0.0, 0.0, 0.0], "HSE06": [2.9, 2.9, 2.9, 0.0, 0.0, 0.0], "PBEsol": [2.8, 2.8, 2.8, 0.0, 0.0, 0.0]}, "relaxation_volume_Å3": {"r²SCAN": 7.8, "HSE06": 6.4, "PBEsol": 6.4}, "relaxation_volume_with_the_Fermi_level_at_the_conduction_band_Å3": {"r²SCAN": 43.2, "HSE06": 43.9, "PBEsol": 40.7}}, "saddle": {"charge": 2, "net_spin_μB": 2, "structure_in_r²SCAN": {"point_group_within_0.04_Å": "1", "in_words": "One Ru lies between the sites, with 3 As at 2.44 to 2.55 Å and 3 Ga at 2.45 to 2.64 Å.", "nearest_atoms_Å": ["Ru 0.00 0.00 0.00", "As 0.29 2.35 0.61", "Ga 2.06 0.82 -1.03", "As 0.32 -0.66 -2.40", "As -2.45 -0.52 0.45", "Ga -1.11 0.91 2.15", "Ga -1.06 -2.20 -0.98"]}, "Bader_charges_and_volumes_in_r²SCAN": "Ru -0.06 e and 19.8 Å³", "elastic_dipole_eV": {"r²SCAN": [10.3, 8.6, 8.2, -0.8, 0.6, -0.8], "HSE06": [10.0, 8.1, 7.8, -0.6, 0.3, -0.5], "PBEsol": [8.9, 6.9, 6.9, -0.9, 0.7, -0.7]}, "relaxation_volume_Å3": {"r²SCAN": 19.9, "HSE06": 19.2, "PBEsol": 17.5}, "relaxation_volume_with_the_Fermi_level_at_the_conduction_band_Å3": {"r²SCAN": 55.4, "HSE06": 56.7, "PBEsol": 51.7}}, "hop": {"largest_moves_between_its_ends": "Ru by (-1.0, 1.0, -1.0) Å", "migration_dipole_eV": {"r²SCAN": [6.8, 5.1, 4.7, -0.8, 0.6, -0.8], "HSE06": [7.1, 5.2, 4.9, -0.6, 0.3, -0.5], "PBEsol": [6.1, 4.1, 4.1, -0.9, 0.7, -0.7]}, "migration_volume_Å3": {"r²SCAN": 12.2, "HSE06": 12.8, "PBEsol": 11.1}, "slopes_of_the_barrier": {"meV_per_%_of_biaxial_strain": {"(0 0 1)": {"r²SCAN": -79, "HSE06": -82, "PBEsol": -66}, "(0 1 0)": {"r²SCAN": -71, "HSE06": -75, "PBEsol": -66}, "(1 0 0)": {"r²SCAN": -40, "HSE06": -41, "PBEsol": -27}}, "meV_per_%_of_strain_under_uniaxial_stress": {"[1 1 0]": {"r²SCAN": -30, "HSE06": -35, "PBEsol": -25}, "[1 -1 0]": {"r²SCAN": -47, "HSE06": -45, "PBEsol": -40}, "[1 0 -1]": {"r²SCAN": -29, "HSE06": -33, "PBEsol": -25}, "[0 1 1]": {"r²SCAN": -11, "HSE06": -14, "PBEsol": -4}, "[0 1 -1]": {"r²SCAN": -28, "HSE06": -27, "PBEsol": -23}, "[1 0 1]": {"r²SCAN": -41, "HSE06": -40, "PBEsol": -40}}}, "classical_rates_with_an_assumed_prefactor_of_1e13_per_s": {"at_400_°C": {"log10_of_hops_per_s": {"r²SCAN": 3.5, "HSE06": 3.0, "PBEsol": 3.2}, "factor_at_1_GPa_of_pressure": {"r²SCAN": 0.27, "HSE06": 0.25, "PBEsol": 0.3}, "range_of_the_methods_in_decades": 0.5}}}, "agreement_of_the_methods": "Each of the defect's volumes and slopes has 3 methods. Of the 14 that aren't close to zero, they agree on every sign, and their range is a median 17% of the largest size.", "series_in_r²SCAN": {"hydrostatic_pressure": {"volume_change_%": [-1.5, 0.0, 1.5], "pressure_GPa": [1.13, 0.0, -1.05], "lowest_form": {"mean_distance_from_Ru_to_its_4_nearest_Ga_Å": [2.608, 2.614, 2.62]}, "saddle": {"mean_distance_from_Ru_to_its_3_nearest_As_Å": [null, 2.501, null]}, "barrier_eV": [null, 1.266, null]}, "biaxial_strain_on_(0 0 1)_unless_another_is_named": {"strain_%": [-2.0, -1.0, 0.0, 1.0, 2.0], "stress_GPa": [-2.68, -1.29, 0.0, 1.2, 2.31], "volume_change_per_unit_strain": 1.15, "lowest_form": {"mean_distance_from_Ru_to_its_4_nearest_Ga_Å": [2.604, 2.609, 2.614, 2.619, 2.624]}, "saddle": {"mean_distance_from_Ru_to_its_3_nearest_As_Å": [null, null, 2.501, null, null]}, "barrier_eV": [null, null, 1.266, null, null]}, "uniaxial_stress_along_[1 1 0]_unless_another_is_named": {"strain_%": [-1.0, 0.0, 1.0], "stress_GPa": [-1.26, 0.0, 1.19], "volume_change_per_unit_strain": 0.56, "lowest_form": {"mean_distance_from_Ru_to_its_4_nearest_Ga_Å": [2.611, 2.614, 2.616]}, "saddle": {"mean_distance_from_Ru_to_its_3_nearest_As_Å": [null, 2.501, null]}, "barrier_eV": [null, 1.266, null]}}, "run_times": ["r²SCAN relaxation and search for lower states of the perfect supercell, in the DFT code (256 atoms): 281 s on 32 vCPUs (AMD EPYC).", "r²SCAN relaxation and search for lower states, in the DFT code (257 atoms): 1,092 s on 32 vCPUs (AMD EPYC 9755).", "r²SCAN relaxations and searches for lower states under strain of the perfect supercell, in the DFT code, 6 runs (256 atoms): 476 to 838 s each on 32 vCPUs (AMD EPYC).", "r²SCAN relaxations and searches for lower states under strain, in the DFT code (257 atoms): 7,844 s on 32 vCPUs (AMD EPYC 9755).", "r²SCAN saddle search and search for lower states, in the DFT code (257 atoms): 16,760 s on 32 vCPUs (Intel Xeon 6975P-C).", "HSE06 relaxation and search for lower states of the perfect supercell, in the DFT code (256 atoms): 90 s on one H200.", "HSE06 relaxation and search for lower states, in the DFT code (257 atoms): 142 s on one H100.", "HSE06 saddle search and search for lower states, in the DFT code (257 atoms): 1,819 s on one H100.", "PBEsol relaxation and search for lower states of the perfect supercell, in the DFT code (256 atoms): 171 s on 32 vCPUs (AMD EPYC).", "PBEsol relaxation and search for lower states, in the DFT code (257 atoms): 413 s on 32 vCPUs (AMD EPYC 9755).", "PBEsol saddle search and search for lower states, in the DFT code (257 atoms): 6,802 s on 32 vCPUs (AMD EPYC 9755)."]}